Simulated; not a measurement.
{"formula": "LaSc2", "space_group": "P-3m1", "property": "Bader charges", "method": {"name": "r²SCAN, with Bader's analysis of the density", "program": "our DFT code", "known_error": "In our tests on over 100 crystals, our DFT code's and VASP's mean charges of an element differed by 0.01 e in the median, and by about 0.3 e at most, in perchlorates, where our DFT code's match a calculation with all the electrons."}, "notes": ["A Bader charge is not an oxidation state: in a salt it's usually smaller, and in an alloy it also counts how the atoms share the space.", "Our own script averages the atoms' charges, and gives any maximum of the density on a bond between two like atoms of a non-metal or metalloid to those atoms.", "Electrons between the atoms, as in an electride, count as an atom's unless the density has a maximum there.", "The remaining notes are on the crystal's structure and ground state.", "r²SCAN can give a metal moments that are too large, or that the real one lacks, and can choose the wrong order."], "caution": "Some of these results are doubtful; see the notes after them.", "values": {"mean_charges_e": {"La": -0.21, "Sc": null}, "mean_basin_volumes_Å3": {"La": 35.3, "Sc": 23.1}, "electrons_outside_the_atoms_per_formula_unit": null}, "structure": {"cell": {"a": 3.419, "c": 16.974}, "sites": [["La", "2d", "1/3", "2/3", 0.104], ["Sc", "2d", "1/3", "2/3", 0.4218], ["Sc", "2d", "1/3", "2/3", 0.7296]], "relaxed_in": "r²SCAN", "starting_structure": "a calculated one from the Alexandria database"}, "ground_state": {"method": "r²SCAN", "program": "our DFT code", "energy_above_hull_meV_per_atom": 77, "magnetic_order": "ferromagnetic"}, "notes_on_the_results": {"notes": ["The density has maxima away from the nuclei, whose 0.51 electrons per formula unit belong to no atom.", "Some are so faint that a small change of the density could remove them. Sc has +0.36 e with them and about +0.10 without, so its charge is not settled.", "The basins leave out 5% of the cell, where the density is under 0.001 electrons per bohr³ or belongs to no atom."]}, "run_times": {"this_property": ["Our DFT code, r²SCAN single point with Bader charges (6 atoms, 900 k-points, spin-polarised): 2.0 min on 16 vCPUs (Intel Xeon)."]}}